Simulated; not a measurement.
{"formula": "LiYGa4", "space_group": "P-6m2", "property": "Seebeck coefficient against doping and temperature", "of": {"carriers": "electrons"}, "method": {"name": "Boltzmann equation at a constant relaxation time, on r²SCAN's bands with spin–orbit coupling", "program": "The DFT code and BoltzTraP2 26.3.1", "known_error": "In our tests on six undoped semimetals at 300 K, it had the wrong sign in four, and missed the measured coefficients by 9 to 177 μV/K. In later tests with the DFT code on ScAs and WSi₂, whose bands overlap by over 1 eV, it had the right signs, and missed their small coefficients by up to 7 μV/K. Our only test on a doped crystal whose bands overlap by over 0.1 eV in r²SCAN was Cu₃SbSe₄, which is really a semiconductor, and there it missed measured coefficients by up to 340 μV/K."}, "notes": ["BoltzTraP2 interpolated the bands from 729 k-points that symmetry leaves distinct, and misses further points near the edges by about 2 meV.", "Each mass is that of one parabolic band with as many electrons and the same conductivity or Seebeck coefficient. Those are of the electrons alone, and count the undoped crystal's own among them.", "The values without an axis are for grains of all orientations side by side.", "While one sign of carrier conducts, the coefficient depends on how the relaxation time changes with energy, and not on its length. The second set of values has scattering in proportion to the density of states, which in doped crystals missed measurements by more, nearly always falling short, and sometimes had the wrong sign. Among undoped semimetals it had the measured sign in CoSi, NbP, NbAs, TaAs and ScAs, but on r²SCAN's bands not in Fe₂VAl.", "Doping only moves the Fermi level in the static crystal's bands, which is crude at 10²¹ per cm³. Phonon drag and polarons are left out, and whether the crystal can be so doped or so heated isn't calculated."], "caution": "Some of these results are doubtful; see the notes after them.", "structure": {"cell": {"a": 4.297, "c": 6.911}, "sites": [["Li", "1a", 0, 0, 0], ["Y", "1b", 0, 0, 0.5], ["Ga", "2h", "1/3", "2/3", 0.1891], ["Ga", "2i", "2/3", "1/3", 0.2769]], "relaxed_in": "r²SCAN", "starting_structure": "a measured one from the Crystallography Open Database"}, "values": {"net_doping_per_cm3": [1e+18, 1e+19, 1e+20, 1e+21], "seebeck_coefficient_microvolt_per_K": {"300 K": [-14, -14, -15, -32], "600 K": [-26, -27, -31, -55], "900 K": [-34, -35, -42, -71]}, "seebeck_coefficient_with_scattering_by_density_of_states_microvolt_per_K": {"300 K": [2, 2, 1, 19], "600 K": [17, 17, 14, 18], "900 K": [31, 30, 29, 24]}, "seebeck_coefficient_by_axis_microvolt_per_K": {"a": {"300 K": [-11, -11, -13, -37], "600 K": [-22, -23, -28, -60], "900 K": [-30, -31, -39, -74]}, "c": {"300 K": [-21, -21, -21, -22], "600 K": [-36, -37, -39, -42], "900 K": [-44, -44, -49, -61]}}, "conductivity_over_relaxation_time_1e18_per_ohm_m_s": {"300 K": [65, 65, 68, 120], "600 K": [67, 68, 71, 120], "900 K": [72, 73, 75, 110]}, "conductivity_over_relaxation_time_by_axis_1e18_per_ohm_m_s": {"a": {"300 K": [69, 70, 72, 120], "600 K": [72, 73, 75, 120], "900 K": [79, 79, 81, 120]}, "c": {"300 K": [56, 56, 60, 100], "600 K": [57, 58, 61, 98], "900 K": [60, 60, 63, 95]}}, "undoped_seebeck_coefficient_microvolt_per_K": {"300 K": -14, "600 K": -26, "900 K": -34}, "undoped_seebeck_coefficient_with_scattering_by_density_of_states_microvolt_per_K": {"300 K": 2, "600 K": 17, "900 K": 31}, "undoped_seebeck_coefficient_by_axis_microvolt_per_K": {"a": {"300 K": -11, "600 K": -22, "900 K": -30}, "c": {"300 K": -21, "600 K": -36, "900 K": -44}}, "undoped_conductivity_over_relaxation_time_1e18_per_ohm_m_s": {"300 K": 65, "600 K": 67, "900 K": 72}, "undoped_conductivity_over_relaxation_time_by_axis_1e18_per_ohm_m_s": {"a": {"300 K": 69, "600 K": 72, "900 K": 79}, "c": {"300 K": 56, "600 K": 57, "900 K": 60}}, "undoped_carriers_of_each_sign_per_cm3": {"300 K": 2.5e+20, "600 K": 2.7e+20, "900 K": 3.2e+20}, "fermi_level_above_the_conduction_band_bottom_eV": {"300 K": [0.19, 0.2, 0.22, 0.39], "600 K": [0.19, 0.19, 0.21, 0.37], "900 K": [0.17, 0.17, 0.19, 0.35]}, "conductivity_mass_in_electron_masses": {"300 K": [0.21, 0.22, 0.22, 0.28], "600 K": [0.23, 0.23, 0.24, 0.3], "900 K": [0.26, 0.26, 0.26, 0.32]}, "seebeck_mass_in_electron_masses": {"300 K": [0.8, 0.8, 0.81, 1.4], "600 K": [0.88, 0.88, 0.9, 1.3], "900 K": [1.0, 1.0, 1.0, 1.3]}, "highest_power_factor_over_relaxation_time_1e10_W_per_m_K2_s": {"300 K": 12, "600 K": 35, "900 K": 57}, "doping_at_that_power_factor_per_cm3": {"300 K": 1e+21, "600 K": 1e+21, "900 K": 1e+21}, "seebeck_coefficient_at_that_power_factor_microvolt_per_K": {"300 K": -32, "600 K": -55, "900 K": -71}, "overlap_of_these_bands_eV": 0.66}, "ground_state": {"method": "r²SCAN", "program": "dft", "energy_above_hull_meV_per_atom": 0, "magnetic_order": "none"}, "notes_on_the_results": {"notes": ["The undoped crystal's own electrons and holes change the coefficient by 10 μV/K or more up to 10²⁰ per cm³ at 300 K, up to 10²¹ at 600 K and up to 10²¹ at 900 K, and the second set's often at heavier doping and lower temperature too. Those values hang on the overlap, and on giving electrons and holes the same relaxation time. r²SCAN can close a real gap. HSE06 gives these bands no gap.", "The bands have an overlap of 0.66 eV, against an overlap of 0.61 eV without spin–orbit coupling. A narrow gap or an overlap can change much with the method, and these results with it.", "Within 0.3 eV of their bottom, the conduction bands have minima at H (2 valleys) and at M (3 valleys, 0.04 eV higher). Valleys with a barrier of under 15 meV between them count as one.", "If the real crystal has a gap, even HSE06 may leave it too narrow or closed, since the structure was relaxed without one, which can move the bonds that set it.", "The undoped values hang on the overlap, and the coefficient above all on the assumption that electrons and holes have the same relaxation time. At 300, 600 and 900 K the two sets disagree even in its sign, so the bands alone don't settle it.", "The highest power factor is sought among the dopings of 10¹⁷ to 10²¹ per cm³ that give the coefficient the carriers' own sign, and leave the Fermi level within 0.5 eV of the overlap. At 300, 600 and 900 K it is still rising at one of those limits. At 300, 600 and 900 K its coefficient is under 100 μV/K in size, so the carriers' own conduction of heat would leave a poor thermoelectric."]}, "run_times": {"this_property": ["r²SCAN+SOC single point with band energies, 4 runs (6 atoms, 600 k-points): from 11 s (bands at 48 k-points) to 27 s (bands at 244 k-points) on 16 vCPUs (AMD EPYC), summing to 89 s.", "BoltzTraP2, band interpolation and Boltzmann transport (6 atoms, 16 bands, 729 irreducible k-points): 61 s on 4 vCPUs (Intel Xeon).", "BoltzTraP2, band interpolation and search for valleys (6 atoms, 16 bands, 729 irreducible k-points): 48 s on 4 vCPUs (Intel Xeon).", "Together these used 31 vCPU-minutes."]}}